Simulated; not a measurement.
{"formula": "MnAl3", "space_group": "I4/mmm", "property": "optical response and colour of a metal", "method": {"name": "r²SCAN", "program": "dft", "known_error": "In our tests on 21 metals, its reflectance near 633 nm missed the measured one by 4 percentage points in the median, but by 19 to 28 in copper, TiN and AuAl₂, and in an earlier test by 38 in VN."}, "notes": ["The spectrum is that of independent particles, without local fields or spin–orbit coupling. The free electrons' damping isn't calculated, but taken as 0.1 eV. The transitions between bands are smeared by 0.1 eV, and their lifetimes, which would smooth peaks and dips, are left out.", "A reflectance is a flat surface's at normal incidence, and the colour is that of its mirror reflection in daylight. They and ε are means over polarisations. The film is free-standing and has that mean ε, and the sunlight is AM1.5G. The sphere is far smaller than the wavelength, and a value for a range is a mean over photon energy.", "These are the figures of the magnetic order that is given, and can change much with that order. The plasma energy and colour can be far off if the moments are false.", "The lowest plasmon is taken as the first energy at which ε₁ rises through zero with an ε₂ under 2, or under 5 if that zero is sharp. The strongest peak of energy loss can lie far higher. Over 8 eV ε₁ often grazes zero, so the plasmon can be many eV wide, and another zero could have counted. Its energy hasn't been tested against measurement.", "The remaining notes are on the crystal's structure and ground state.", "r²SCAN can give a metal moments that are too large, or that the real one lacks, and can choose the wrong order."], "values": {"unscreened_plasma_energy_of_free_electrons_eV": 3.99, "least_unscreened_plasma_energy_over_polarisations_eV": 3.39, "polarisation_of_plasmon_and_onset": "across c", "lowest_plasmon_eV": 17.28, "interband_onset_eV": null, "reflectance_percent": {"450 nm": 63, "550 nm": 61, "633 nm": 59, "650 nm": 59}, "permittivity_at_633_nm": {"ε1": 5.6, "ε2": 33}, "interband_ε2": {"0.5 eV": 53, "0.75 eV": 45, "1 eV": 41, "1.25 eV": 38, "1.5 eV": 32, "2 eV": 33, "3 eV": 20, "5 eV": 11}, "colour_CIELAB": {"L*": 82, "a*": -2, "b*": -2, "C*": 2}, "sunlight_absorbed_by_an_opaque_piece_percent": 39, "daylight_through_a_10_nm_film_percent": 12, "width_of_hyperbolic_range_eV": 0.0, "absorption_of_a_small_sphere_in_water_um2_per_um3": {"400 to 700 nm": 9.2, "700 to 1350 nm": 3.6}, "mean_interband_ε2_from_800_to_2500_nm": 41}, "structure": {"cell": {"a": 3.827, "c": 7.852}, "sites": [["Mn", "2a", 0, 0, 0], ["Al", "2b", 0, 0, 0.5], ["Al", "4d", 0, 0.5, 0.25]], "relaxed_in": "r²SCAN", "starting_structure": "a calculated one from the Open Quantum Materials Database"}, "ground_state": {"method": "r²SCAN", "program": "dft", "energy_above_hull_meV_per_atom": 4, "magnetic_order": "antiferromagnetic"}, "notes_on_the_results": {"notes": ["The free electrons' plasma energy is 3.99 eV (4.3 across c and 3.4 along c). The plasmon is given for light polarised across c, where the crystal conducts best. That polarisation's ε₁ first rises through zero at 0.75 eV, but with an ε₂ of 37 that is too damped to count as a plasmon. The lowest zero that is sharp, or has little loss, is the plasmon at 17.28 eV.", "For light polarised across c, the ε₂ of the transitions between bands is already over 1 at 0.3 eV, the lowest energy that is looked at, so no onset is given. A clear window, in which it stays under 1 just above the plasmon, is looked for only where the plasmon lies under 5 eV.", "At 633 nm, depending on the polarisation, it reflects 61% across c and 55% along c, a contrast of 7 points by the unrounded values.", "The absorption of a small sphere of it in water has no strong, clear peak between 0.5 and 5 eV, but rises to 45 μm² per μm³ by 5 eV. The sphere's plasmon needs ε₁ near −3.5 and a small ε₂.", "From 0.90 eV to 1.30 eV, ε₁ is negative for one polarisation and positive for another, and that is the widest of several such stretches. But to count as hyperbolic it has to be larger in size than ε₂ in both, and no such range is 0.05 eV wide. Within that stretch it comes nearest at 1.12 eV, where ε is 16 + 41i across c and −7.9 + 43i along c."]}, "run_times": {"this_property": ["r²SCAN single point with independent-particle optics (8 atoms, 810 k-points, 46 empty bands, spin-polarised): 6.0 min on 4 vCPUs (AMD EPYC)."]}}